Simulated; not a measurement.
{"formula": "BaCdCoF6", "space_group": "P-31c", "property": "a calculation that gave no result", "of": {"calculation": "a search for hops in a learned potential", "settings": {"ion": "F", "by": "vacancy"}}, "method": {"name": "a search for hops in a learned potential, for the crystal as relaxed in r²SCAN+U (U = 2.3 eV on Co)", "program": "UPET 0.3.1, and the DFT code"}, "notes": ["The remaining notes are on the crystal's structure and ground state.", "In our tests on five chlorides and bromides, the gap in r²SCAN with a U was up to 1.5 eV too narrow. We have tested no fluoride, whose gap may be several eV too narrow.", "r²SCAN+U can choose the wrong magnetic order, or give one to a crystal that really has none."], "caution": "The crystal's structure or ground state is in some doubt; see the notes after the results.", "structure": {"cell": {"a": 5.664, "c": 10.966}, "sites": [["Ba", "2b", 0, 0, 0], ["Cd", "2c", "1/3", "2/3", 0.25], ["Co", "2d", "2/3", "1/3", 0.25], ["F", "12i", 0.0237, 0.3762, 0.6457]], "relaxed_in": "r²SCAN+U (U = 2.3 eV on Co)", "starting_structure": "a calculated one from the Alexandria database"}, "ground_state": {"method": "r²SCAN+U", "program": "dft", "energy_above_hull_meV_per_atom": 52, "magnetic_order": "ferromagnetic", "kind_of_order_is_decided_in_this_method": false}, "notes_on_the_results": {"notes": ["No barrier is given for F by vacancies, since the search in the learned potential failed to reach the saddle of a hop that may decide the barrier. So DFT had no sound path to calculate. The search ran in the learned potential PET-OMat, in a supercell of 54 atoms that repeats every 9.8 Å, with the crystal's lattice held. The vacancy and its saddles were then relaxed again in a cell of 324 atoms (17.0 Å), whose energies are given. The potential has no notion of charge. Energies are counted from the vacancy's lowest form. The lowest hops are one of 2.95 Å in the ac plane, with its saddle at 0.11 eV; one of 2.76 Å in the bc plane, at 0.24 eV; one of 2.95 Å in the ab plane, at 0.27 eV; one of 3.22 Å along ⟨201⟩, at 0.28 eV; one of 3.58 Å in the ab plane, at 0.38 eV. Of 12 candidate hops, 8 were followed to a saddle. As the potential relaxes them, without DFT, the hops that it followed to a saddle cross the crystal in the ab plane at 0.28 eV, which is at best an upper limit. That figure doesn't count as a value. Halfway along, and roughly relaxed by the potential in the smaller cell, one hop whose saddle wasn't reached lies at 0.36 eV. The search broke down there, so that is no result. Every barrier, place, length and energy here, but the perfect crystal's, comes from structures that the learned potential relaxed and DFT didn't. Fixed settings of the search for hops, unless a run says otherwise: BFGS relaxes the defect's forms to 0.015 eV/Å or for 150 steps, whichever comes first. Each hop is first relaxed halfway along, in up to 5 of the roomiest ways past the atoms in between. Only hops that may bear on a barrier, and a few more, get a band, by one of those ways. Another way gets one only if its middle lies below that band's top, so a lower way can be missed. A band starts with 5 to 9 images between its ends, and has springs of 1 eV/Å² and the improved tangent. FIRE moves it to 0.3 eV/Å or for 25 steps, and then, with its top image climbing and looser limits for the others, to 0.04 eV/Å or for 80 steps. A band that passes a resting place is split there. A top image that hasn't settled is then moved on its own, by BFGS. A hop is given up if its ends relax to other places, if over 0.12 eV/Å is left on its top image, or if an atom jumps over 2.2 Å between images. In a larger cell BFGS relaxes each form and saddle to 0.01 eV/Å or for 110 steps, with a saddle kept from moving along its unstable mode, or along its band if none is found. It counts as lost there if its fastest atom's distance to one of its 4 nearest neighbours changes by over 0.3 Å. Any band still running 120 minutes into the search is stopped, and so is any relaxation at 180 minutes. Fixed settings of the denser bands in PET-OMat: up to 12 hops that still have no saddle, and may decide the easiest path or the barrier that was asked for, get such bands from two starts, and keep the lower. Those have 7 to 35 images between their ends, whatever number the run has set, and springs of 5 eV/Å². FIRE moves them whole for up to 250 steps, and only then do their top images climb, by BFGS. They are given up 220 minutes into the search, and in this potential the search's other two limits on time are 180 minutes longer than usual. Within one search, any second potential only recalculates the energies, with no atom moved, and its figures aren't given here.", "The remaining notes are on the crystal's structure and ground state.", "The magnetic order is undecided, since the lowest states are too close to rank with confidence."]}, "run_times": {"this_calculation": ["The learned potential PET-OMat, relaxations and nudged elastic bands for a vacancy's hops, then single points of the smaller cell in MACE-MPA-0 (53 atoms, at least 8 paths, minima and saddles relaxed again with 323 atoms): 6.6 min on 16 vCPUs (Intel Xeon)."]}}